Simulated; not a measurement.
{"formula": "Eu4OBr6", "space_group": "P6_3mc", "property": "electric field gradients and quadrupole couplings", "method": {"name": "r²SCAN+rVV10", "program": "dft", "known_error": "In our tests on 74 crystals, none a known magnet or with a U, 83 quadrupole couplings lay typically 10% from the measured ones, but small ones can be far off, and in four salts with nearly degenerate d orbitals Fe's Mössbauer splittings were mostly 1.6 to 3 times too large."}, "notes": ["The gradients are for atoms at rest. Vzz is the tensor's principal value of largest size. A coupling is the size of eQVzz/h, for the isotope's tabulated quadrupole moment Q (Stone, IAEA, INDC(NDS)-0833, 2021). A site's number counts its element's sites in the structure's order.", "Spin–orbit coupling is left out, which can move the gradients at and beside Eu. In our tests it moved some heavy elements' by next to nothing, and Bi's in Bi₂Se₃ by over half.", "We haven't compared a gradient at Eu with measurement, so the known error doesn't cover it.", "The gradients are those of the magnetic state, whose order, uneven filling of the orbitals or slight distortion can give a site a gradient or an asymmetry that the structure's symmetry forbids. Where it makes a site's atoms differ, the largest is given. An NQR line leaves out the hyperfine field of that order, which would split it.", "The remaining notes are on the crystal's structure and ground state.", "r²SCAN can make the volume of a compound of divalent Eu 5% too small.", "r²SCAN puts europium's filled 4f states too high, so the real gap may be much wider than r²SCAN's.", "r²SCAN+rVV10 can choose the wrong magnetic order, or give one to a crystal that really has none."], "values": {"sites": {"Eu1": {"Vzz_1e21_V_per_m2": -23.8, "asymmetry": 0.0, "isotope": "151Eu", "quadrupole_coupling_size_MHz": 519, "highest_NQR_line_MHz": 156}, "Eu2": {"Vzz_1e21_V_per_m2": -19.3, "asymmetry": 0.13, "isotope": "151Eu", "quadrupole_coupling_size_MHz": 421, "highest_NQR_line_MHz": 126}, "O": {"Vzz_1e21_V_per_m2": 0.57, "asymmetry": 0.0, "isotope": "17O", "quadrupole_coupling_size_MHz": 0.352, "highest_NQR_line_MHz": 0.106}, "Br1": {"Vzz_1e21_V_per_m2": -3.19, "asymmetry": 0.66, "Vzz_axis": "at 65° to its shortest bond (to Eu)", "isotope": "79Br", "quadrupole_coupling_size_MHz": 23.8, "highest_NQR_line_MHz": 12.8}, "Br2": {"Vzz_1e21_V_per_m2": 5.56, "asymmetry": 0.43, "Vzz_axis": "at 83° to its shortest bond (to Eu)", "isotope": "79Br", "quadrupole_coupling_size_MHz": 41.5, "highest_NQR_line_MHz": 21.4}}}, "structure": {"cell": {"a": 9.734, "c": 7.421}, "sites": [["Eu", "2b", "1/3", "2/3", 0], ["Eu", "6c", 0.2002, 0.7998, 0.4151], ["O", "2b", "1/3", "2/3", 0.3149], ["Br", "6c", 0.1376, 0.8624, 0.028], ["Br", "6c", 0.4668, 0.5332, 0.7102]], "relaxed_in": "r²SCAN+rVV10", "starting_structure": "a measured one from the Crystallography Open Database"}, "ground_state": {"method": "r²SCAN+rVV10", "program": "dft", "energy_above_hull_meV_per_atom": 0, "magnetic_order": "ferromagnetic"}, "notes_on_the_results": {"notes": ["By Löwdin's projections, Br1's p orbital along the axis of Vzz holds 1.82 electrons, and the two across it 1.78 each on average; Br2's p orbital along the axis of Vzz holds 1.76 electrons, and the two across it 1.80 each on average. These counts move charge from anions to cations, so they compare only between sites with like neighbours, and to about 0.03 electron. In our tests an imbalance of under 0.2 electron followed the gradient poorly."]}, "run_times": {"this_property": ["r²SCAN+rVV10 single point with electric field gradients (22 atoms, 96 k-points, spin-polarised): 1.7 min on 16 vCPUs (AMD EPYC).", "r²SCAN+rVV10 single point (22 atoms, 96 k-points, spin-polarised): 1.9 min on 16 vCPUs (AMD EPYC).", "Together these used 58 vCPU-minutes."]}}